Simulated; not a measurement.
{"material": "amorphous SiO₂/largely crystalline HfO₂ with an oxide layer of 50% C and 50% Dy", "family": "dipole layers between amorphous silica and largely crystalline hafnia", "design": {"dopant": "Dy", "codopant": "C", "share": 50}, "added_cations_1e14_per_cm2": {"C": 3.63, "Dy": 3.63}, "method": "Learned potentials made this structure. NEP89 quenched the two films, and PET-MAD relaxed them, and then, with every mass set to 25 u, melted the middle of the stack at 5000 K, held it at 3200 K for 4.5 ps, cooled it to 1400 K in 9 ps and then to 100 K, and relaxed it. r²SCAN in our DFT code at 500 eV (PAW, Γ point, dipole correction) then relaxed it for up to 12 steps, towards 0.12 eV/Å. Atoms tagged 0 stayed where the potentials put them, and those tagged 2 moved as one body. The undoped stacks' and crystalline oxides' values were calculated beforehand in our DFT code, with the same PAW files. A threshold shift is the vacuum step of a blank, which is the same stack with a layer of HfO₂, less this stack's. The learned potential is poor for open 4f shells, so it melted Y in place of Dy, and only the DFT relaxation tells the two apart. There Dy is trivalent, with its 4f electrons held in the core, so their levels are left out of the gap. In trials with C alone, no chain of bonds joined the silica to the hafnia in 12 of 16 cells. The shift of such a cell is that of two separate faces with the oxide between them, and not of a bonded gate stack. About half of the carbon was free CO₂.", "check_against_measurements": "This method missed its check: for six elements, differences between mean shifts were 0.32 V off, where 0.25 was allowed and predicting no change gives 0.44. That supports a large change's direction, and not its size. The other quantities are unchecked. No measured shift was compared for C. Measured with Dy alone, in other stacks: about −0.25 V from a 1 nm cap, of which an unknown share reached the interface (Van Elshocht et al., Journal of Vacuum Science and Technology B 27, 209, 2009).", "limits": "There is no silicon channel, gate metal or fixed charge, and the layer was put at the interface by hand. The potentials have no explicit long-range electrostatics. PET-MAD's energies favour large dipoles more than r²SCAN's do, so it probably exaggerates differences between layers. The slab's free faces can set its gap. The melt's height is fixed by an assumed volume for each oxide, which the added thickness mostly repeats.", "note": "This is one small glass. Its step scatters from glass to glass by 0.6 to 1.2 V, depending on the layer, so only the mean of many is a prediction. A state's shares are as our DFT code divides it among the atoms, and another division would give other shares.", "caution": "Some of these results are doubtful; see the notes after them.", "zero_of_the_shifts": "The blank only adds HfO₂ to HfO₂, which should shift nothing, yet its vacuum step lies 0.26 ± 0.05 V from that of the stack with no layer, for an unknown cause. So the zero of these shifts is unsure by about that much, and those from the blank were mostly more negative than the measured ones.", "threshold_shift_of_all_cells_V": {"mean": -0.302, "standard_error": 0.087, "cells": 124, "mean_from_the_stack_with_no_layer": -0.033}, "r2SCAN": {"vacuum_step_hafnia_less_silica_eV": -1.772, "slab_gap_eV": 3.797, "highest_filled_state_shares": {"O": 0.95, "Si": 0.04, "Hf": 0.0, "Dy": 0.01, "C": 0.0}, "lowest_empty_state_shares": {"O": 0.4, "Si": 0.0, "Hf": 0.6, "Dy": 0.0, "C": 0.0}, "threshold_shift_V": 0.154, "largest_force_left_eV_per_angstrom": 0.107, "dopants": {"C": {"effective_coordination_number": 2.6, "oxygen_bond_angstrom": 1.245, "share_of_its_oxygens_on_Si": 0.0, "share_of_its_oxygens_on_Hf": 0.36}, "Dy": {"effective_coordination_number": 5.24, "oxygen_bond_angstrom": 2.228, "share_of_its_oxygens_on_Si": 0.25, "share_of_its_oxygens_on_Hf": 0.54}}, "Si_O_Si_bridges": 43, "oxygens_on_one_Si": 9, "O_O_bonds": 0}, "structure_from_the_learned_potentials": {"cell_angstrom": [10.5, 10.5, 30.0], "elements": "O O O O Si O Si O O O O O Si O O Si Si Si O Si Si O O O Si O Si O O Si O O O Si O O O O O Si Si O O Si O O O O O Si Si O O O O O O Si Si O Si O O O Si Si O O Si O O Si O O Hf Hf O O O O O O O O O Hf Hf O Hf O Hf Hf Hf Hf O O Hf O Hf O O O O O O O O Hf Hf O Hf Hf Hf O O O Hf O O O O O O Hf O Hf O O O O O O Hf Hf O O O Hf O O O O Hf Hf O Dy O C O Dy Dy O O O O C Dy O O O O O O C O C", "tags": "1011000011011110101110010000111011011111000100010111010000001110010100101121121211222112121112222122121112122222112222212112111112122121111222121111111111111111111111", "positions_angstrom": [[4.273, 8.794, 9.482], [8.443, 6.073, 7.896], [8.379, 2.505, 16.794], [4.958, 9.661, 11.843], [9.724, 2.888, 8.377], [2.887, 0.908, 8.082], [4.263, 3.494, 7.05], [10.034, 6.24, 5.886], [0.991, 9.178, 10.057], [0.786, 0.519, 11.976], [4.219, 4.968, 6.383], [9.454, 6.571, 10.388], [3.479, 1.796, 9.32], [4.685, 3.774, 12.326], [1.147, 6.122, 11.855], [7.697, 0.242, 5.907], [1.973, 1.69, 12.053], [8.454, 5.959, 6.263], [6.044, 2.325, 14.136], [6.105, 3.264, 12.769], [8.427, 4.09, 16.214], [3.634, 6.554, 8.244], [2.22, 6.694, 6.08], [1.695, 3.099, 12.709], [1.938, 1.7, 6.995], [7.77, 4.581, 5.672], [6.352, 8.117, 6.166], [4.83, 7.526, 6.022], [7.737, 4.534, 10.038], [5.161, 9.953, 10.298], [9.23, 3.625, 12.043], [3.028, 2.708, 6.294], [8.92, 8.859, 9.07], [8.895, 5.47, 9.351], [8.655, 2.882, 7.19], [9.001, 2.193, 9.711], [4.116, 9.399, 14.266], [7.084, 4.533, 13.188], [2.407, 2.031, 10.481], [8.232, 3.15, 10.826], [7.491, 9.409, 8.55], [9.236, 10.458, 5.463], [0.541, 7.594, 7.981], [0.96, 9.421, 11.684], [6.641, 9.567, 5.434], [3.904, 3.24, 8.642], [10.012, 4.357, 9.012], [6.692, 9.765, 9.886], [6.643, 8.289, 7.749], [3.904, 7.264, 9.64], [8.703, 4.61, 13.245], [2.428, 8.99, 12.221], [7.672, 0.173, 7.541], [10.3, 8.4, 12.18], [0.144, 10.117, 7.748], [0.609, 8.67, 5.58], [5.844, 3.1, 6.878], [0.024, 8.908, 8.829], [0.727, 7.261, 6.38], [7.322, 1.73, 5.355], [10.208, 6.774, 11.862], [6.935, 2.488, 11.548], [3.901, 6.402, 10.898], [1.306, 0.767, 5.823], [0.179, 10.134, 6.118], [3.673, 9.864, 12.834], [0.671, 2.4, 7.796], [9.227, 6.115, 12.991], [3.73, 6.478, 6.647], [7.495, 7.1, 5.621], [4.728, 0.928, 9.842], [7.357, 3.101, 6.261], [0.119, 6.781, 18.734], [2.258, 1.779, 20.335], [7.396, 7.113, 24.217], [1.188, 3.537, 20.54], [2.493, 3.866, 18.714], [8.544, 1.863, 24.645], [4.983, 1.923, 20.924], [8.87, 3.614, 22.832], [7.46, 9.053, 20.412], [2.216, 9.128, 20.228], [3.294, 5.359, 24.642], [0.896, 3.61, 22.639], [0.857, 8.862, 24.598], [0.933, 0.16, 20.516], [8.899, 1.962, 19.014], [8.545, 8.861, 24.645], [6.4, 3.594, 20.555], [6.145, 3.615, 22.632], [3.887, 8.611, 19.117], [6.283, 2.452, 16.049], [1.209, 7.121, 20.548], [7.396, 3.613, 24.218], [3.3, 8.866, 24.641], [6.104, 8.864, 24.586], [4.736, 8.865, 23.112], [10.229, 1.948, 20.99], [9.988, 8.863, 23.123], [3.299, 1.863, 24.641], [6.506, 0.321, 16.285], [3.616, 3.613, 22.824], [2.303, 5.267, 20.9], [7.944, 6.978, 18.999], [5.012, 8.832, 20.985], [3.62, 7.114, 22.832], [4.567, 2.097, 16.94], [4.735, 1.865, 23.112], [7.399, 0.112, 24.218], [0.855, 1.864, 24.6], [9.987, 1.864, 23.124], [2.149, 3.612, 24.222], [6.191, 0.116, 20.509], [2.638, 6.958, 19.114], [8.868, 7.116, 22.827], [6.099, 5.364, 24.589], [2.149, 7.113, 24.223], [6.146, 7.112, 22.63], [0.898, 7.116, 22.638], [5.03, 5.292, 21.069], [3.619, 0.116, 22.825], [10.278, 5.445, 20.913], [0.196, 8.393, 17.204], [2.154, 0.112, 24.224], [7.49, 0.403, 18.307], [6.553, 7.17, 20.526], [5.029, 3.702, 19.047], [7.767, 3.695, 19.036], [7.53, 1.707, 20.501], [0.852, 5.367, 24.59], [10.31, 8.773, 20.906], [8.542, 5.366, 24.642], [4.733, 5.362, 23.114], [3.808, 5.353, 19.506], [6.103, 1.866, 24.585], [3.854, 8.697, 17.236], [10.36, 3.547, 18.992], [8.929, 5.313, 19.332], [10.163, 0.324, 18.971], [8.872, 0.113, 22.832], [0.898, 0.112, 22.643], [6.147, 0.112, 22.632], [3.84, 2.013, 18.923], [9.983, 5.366, 23.118], [0.971, 2.243, 16.568], [9.06, 8.849, 18.85], [4.74, 0.135, 19.041], [0.56, 7.245, 17.459], [3.242, 0.93, 12.752], [4.06, 10.367, 16.099], [2.851, 4.884, 12.266], [7.53, 5.35, 20.871], [2.368, 0.94, 17.745], [9.183, 4.148, 14.757], [6.84, 4.362, 16.114], [1.737, 1.224, 16.614], [0.917, 4.27, 17.169], [4.059, 6.275, 13.962], [6.136, 7.269, 14.231], [9.302, 5.029, 17.187], [1.234, 6.452, 16.774], [7.765, 9.14, 16.988], [5.153, 6.947, 19.11], [5.106, 6.786, 14.091], [1.956, 0.514, 15.614], [7.262, 10.254, 17.154]]}, "structure_after_r2SCAN": {"cell_angstrom": [10.5, 10.5, 30.0], "elements": "O O O O Si O Si O O O O O Si O O Si Si Si O Si Si O O O Si O Si O O Si O O O Si O O O O O Si Si O O Si O O O O O Si Si O O O O O O Si Si O Si O O O Si Si O O Si O O Si O O Hf Hf O O O O O O O O O Hf Hf O Hf O Hf Hf Hf Hf O O Hf O Hf O O O O O O O O Hf Hf O Hf Hf Hf O O O Hf O O O O O O Hf O Hf O O O O O O Hf Hf O O O Hf O O O O Hf Hf O Dy O C O Dy Dy O O O O C Dy O O O O O O C O C", "tags": "1011000011011110101110010000111011011111000100010111010000001110010100101121121211222112121112222122121112122222112222212112111112122121111222121111111111111111111111", "positions_angstrom": [[4.279, 8.776, 9.485], [8.443, 6.073, 7.896], [8.182, 2.429, 16.7], [4.972, 9.601, 11.836], [9.724, 2.888, 8.377], [2.887, 0.908, 8.082], [4.263, 3.494, 7.05], [10.034, 6.24, 5.886], [0.991, 9.123, 10.061], [0.787, 0.436, 11.959], [4.219, 4.968, 6.383], [9.378, 6.548, 10.392], [3.464, 1.801, 9.332], [4.608, 3.668, 12.132], [1.026, 5.98, 11.85], [7.697, 0.242, 5.907], [1.961, 1.603, 12.079], [8.454, 5.959, 6.263], [5.898, 2.23, 13.989], [6.014, 3.173, 12.631], [8.214, 4.011, 16.124], [3.634, 6.554, 8.244], [2.22, 6.694, 6.08], [1.65, 2.972, 12.804], [1.938, 1.7, 6.995], [7.77, 4.581, 5.672], [6.352, 8.117, 6.166], [4.83, 7.526, 6.022], [7.706, 4.48, 9.983], [5.158, 9.939, 10.298], [9.165, 3.579, 12.007], [3.028, 2.708, 6.294], [8.921, 8.863, 9.078], [8.865, 5.447, 9.339], [8.655, 2.882, 7.19], [9.012, 2.162, 9.687], [4.09, 9.267, 14.235], [6.97, 4.445, 13.085], [2.408, 2.082, 10.521], [8.194, 3.098, 10.771], [7.491, 9.409, 8.55], [9.236, 10.458, 5.463], [0.541, 7.594, 7.981], [0.954, 9.336, 11.685], [6.641, 9.567, 5.434], [3.904, 3.24, 8.642], [10.012, 4.357, 9.012], [6.689, 9.786, 9.879], [6.643, 8.289, 7.749], [3.885, 7.253, 9.642], [8.584, 4.555, 13.186], [2.426, 8.895, 12.189], [7.672, 0.173, 7.541], [10.293, 8.324, 12.192], [0.144, 10.117, 7.748], [0.609, 8.67, 5.58], [5.844, 3.1, 6.878], [0.024, 8.908, 8.829], [0.727, 7.261, 6.38], [7.322, 1.73, 5.355], [10.127, 6.709, 11.864], [6.898, 2.403, 11.454], [3.819, 6.377, 10.889], [1.306, 0.767, 5.823], [0.179, 10.134, 6.118], [3.671, 9.758, 12.807], [0.671, 2.4, 7.796], [9.107, 6.066, 12.973], [3.73, 6.478, 6.647], [7.495, 7.1, 5.621], [4.683, 0.91, 9.881], [7.357, 3.101, 6.261], [-0.086, 6.691, 18.631], [2.057, 1.694, 20.202], [7.208, 7.026, 24.097], [0.986, 3.453, 20.409], [2.278, 3.781, 18.566], [8.355, 1.777, 24.525], [4.783, 1.827, 20.808], [8.682, 3.528, 22.712], [7.26, 8.97, 20.28], [2.018, 9.061, 20.118], [3.105, 5.273, 24.522], [0.708, 3.524, 22.519], [0.669, 8.776, 24.477], [0.733, 0.078, 20.399], [8.704, 1.867, 18.869], [8.357, 8.775, 24.525], [6.199, 3.504, 20.432], [5.956, 3.529, 22.512], [3.678, 8.524, 19.007], [6.089, 2.347, 15.9], [0.997, 7.04, 20.43], [7.208, 3.527, 24.098], [3.111, 8.78, 24.521], [5.915, 8.778, 24.466], [4.547, 8.779, 22.992], [10.034, 1.872, 20.872], [9.799, 8.777, 23.003], [3.11, 1.777, 24.521], [6.33, 0.239, 16.166], [3.427, 3.527, 22.704], [2.111, 5.168, 20.774], [7.744, 6.898, 18.889], [4.814, 8.748, 20.866], [3.431, 7.027, 22.712], [4.386, 2.018, 16.811], [4.547, 1.779, 22.991], [7.211, 0.025, 24.098], [0.666, 1.778, 24.48], [9.798, 1.778, 23.004], [1.96, 3.525, 24.102], [5.992, 0.024, 20.394], [2.432, 6.885, 19.027], [8.68, 7.03, 22.706], [5.91, 5.278, 24.469], [1.96, 7.027, 24.102], [5.957, 7.025, 22.51], [0.71, 7.03, 22.518], [4.829, 5.21, 20.941], [3.43, 0.03, 22.705], [10.085, 5.348, 20.804], [0.058, 8.315, 17.119], [1.965, 0.026, 24.103], [7.373, 0.259, 18.151], [6.349, 7.082, 20.399], [4.824, 3.606, 18.935], [7.578, 3.606, 18.94], [7.32, 1.602, 20.346], [0.663, 5.281, 24.47], [10.109, 8.688, 20.784], [8.353, 5.28, 24.521], [4.544, 5.276, 22.994], [3.601, 5.266, 19.376], [5.914, 1.78, 24.465], [3.62, 8.571, 17.132], [10.162, 3.461, 18.856], [8.728, 5.234, 19.227], [9.976, 0.242, 18.857], [8.683, 0.027, 22.712], [0.709, 0.026, 22.522], [5.958, 0.026, 22.512], [3.641, 1.922, 18.795], [9.794, 5.28, 22.997], [0.728, 2.08, 16.47], [8.861, 8.772, 18.705], [4.565, 0.049, 18.894], [0.386, 7.152, 17.364], [3.233, 0.824, 12.74], [3.895, 10.262, 16.04], [2.724, 4.696, 12.034], [7.329, 5.268, 20.758], [2.196, 0.838, 17.618], [9.022, 4.06, 14.699], [6.628, 4.261, 16.002], [1.548, 1.104, 16.486], [0.689, 4.138, 17.01], [3.672, 5.902, 13.969], [5.74, 6.895, 14.345], [9.08, 4.953, 17.098], [1.033, 6.334, 16.681], [7.587, 9.018, 16.802], [4.95, 6.862, 18.987], [4.717, 6.417, 14.148], [1.807, 0.412, 15.48], [7.108, 10.14, 16.995]]}, "notes_on_the_results": {"known_limit": "Where our DFT code holds a lanthanide's 4f shell in the core, it uses pslibrary's PAW files with an added f projector. That projector was set by agreement with VASP, so a repeat in VASP isn't wholly independent. "}, "run_times": ["melt and quench of 2 cells with the learned potential PET-MAD, 64 runs (166 atoms): 3,417 to 6,874 s each on 4 vCPUs (AMD EPYC, Intel Xeon).", "r²SCAN relaxation in our DFT code, 124 runs (166 atoms): 164 to 922 s each on 16 vCPUs (AMD EPYC, Intel Xeon).", "HSE06 single point in our DFT code, 4 runs (166 atoms): 474 to 797 s each on 16 vCPUs (AMD EPYC, Intel Xeon)."]}